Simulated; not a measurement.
{"formula": "SrNiPdP2", "space_group": "I-4m2", "property": "orbital make-up of the electronic states", "method": {"name": "r²SCAN, with Löwdin's projections of the states", "program": "our DFT code", "known_error": "In our tests on 61 crystals, our DFT code and VASP agreed within 0.05 eV on a centre and 1 point on a share nine times in ten, but another choice of orbitals often changes a share by 10 to 60% of itself, and typically moves a centre by 0.1 eV, or by 0.3 for an early metal's d and 0.7 for a metal's p."}, "notes": ["Our DFT code projects the states on free atoms' orbitals, made orthogonal by Löwdin's method, and our own script averages over energy, so counts and shares are approximate.", "A shell's centre is the mean energy of the middle 80% of its filled states, over all its element's atoms, and its marks are the means around their 10% and 90% points. Its count includes its share of the bonds, so a formally empty shell has one too.", "Energies are from the Fermi level, and states are counted down to −12 eV, or −17 for P 3p. A shell may have gaps between its marks, so its centre is a mean and needn't be a level. Weight in a distant band can pull a mark far out, and the centre too.", "Densities of states are of both spins, and are converged to about 5%, except beside narrow peaks and in dips. Those at the Fermi level are averaged over about 0.1 eV, so beside a steep edge they take in its tail.", "The rest of the states lies in shells that aren't named, such as most elements' outer s, or in no orbital, as between the atoms. Most metals' empty p shells aren't projected on, so their neighbours' counts and shares take in part of that weight.", "The empty d shell of Sr is projected on for the shares, and not for the counts.", "The d shell of Sr is wide enough to take in part of the neighbours' states, so its weight at the Fermi level can be too high."], "structure": {"cell": {"a": 4.135, "c": 9.662}, "sites": [["Sr", "2a", 0, 0, 0], ["Ni", "2c", 0, 0.5, 0.25], ["Pd", "2d", 0, 0.5, 0.75], ["P", "4e", 0, 0, 0.3791]], "relaxed_in": "r²SCAN", "starting_structure": "a calculated one from the Open Quantum Materials Database"}, "values": {"filled_shells": {"Ni 3d": {"electrons_per_atom": 9.0, "centre_eV": -1.72, "lower_mark_eV": -3.4, "upper_mark_eV": -0.5}, "Pd 4d": {"electrons_per_atom": 9.3, "centre_eV": -3.87, "lower_mark_eV": -5.7, "upper_mark_eV": -1.6}, "P 3p": {"electrons_per_atom": 3.9, "centre_eV": -4.31, "lower_mark_eV": -6.8, "upper_mark_eV": -1.0}}, "states_at_the_fermi_level_per_eV_per_atom": 0.42, "mean_states_per_eV_per_atom_in_ranges_from_the_fermi_level": {"−1.5 to 0 eV": 0.81, "−0.3 to 0 eV": 0.49, "0 to 0.3 eV": 0.4, "0 to 1.5 eV": 0.27}, "shares_at_the_fermi_level_percent": {"Ni 3d": 36, "P 3p": 30, "Pd 4d": 14, "Sr 4d": 12, "the rest": 9}, "states_at_the_fermi_level_per_eV_per_atom_of_its_element": {"Sr 4d": 0.25, "Ni 3d": 0.76, "Pd 4d": 0.3, "P 3p": 0.31}}, "ground_state": {"method": "r²SCAN", "program": "our DFT code", "energy_above_hull_meV_per_atom": 81, "magnetic_order": "none"}, "notes_on_the_results": {"notes": ["Within 1.5 eV of the Fermi level the density of states, per eV and atom and averaged over about 0.1 eV, is highest (1.26) at −0.70 eV. It stays above half of that from −0.88 to −0.28 eV. Within 1.5 eV of the Fermi level it is lowest (0.19) at +1.15 eV."]}, "run_times": {"this_property": ["Our DFT code, r²SCAN single point with density of states, 2 runs (5 atoms, 9×9×9 k-mesh, 17×17×17 k-mesh for the density of states): 45 to 47 s each on 4 vCPUs (AMD EPYC).", "Of these, the runs added for the analysis of the shells (methods run: r²SCAN) used 3.1 vCPU-minutes.", "Of these, the runs added for the analysis of the Fermi level (methods run: r²SCAN) used 3.0 vCPU-minutes.", "A calculation may also rest on runs that weren't added for it."]}}